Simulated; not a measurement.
{"formula": "La7ZnCl12", "space_group": "R-3", "property": "orbital make-up of the electronic states", "method": {"name": "r²SCAN+rVV10, with Löwdin's projections of the states", "program": "our DFT code", "known_error": "In our tests on 61 crystals, our DFT code and VASP agreed within 0.05 eV on a centre and 1 point on a share nine times in ten, but another choice of orbitals often changes a share by 10 to 60% of itself, and typically moves a centre by 0.1 eV, or by 0.3 for an early metal's d and 0.7 for a metal's p."}, "notes": ["Our DFT code projects the states on free atoms' orbitals, made orthogonal by Löwdin's method, and our own script averages over energy, so counts and shares are approximate.", "A shell's centre is the mean energy of the middle 80% of its filled states, over all its element's atoms, and its marks are the means around their 10% and 90% points. Its count includes its share of the bonds, so a formally empty shell has one too.", "In our tests against measurement (in arXiv:1505.05245 and arXiv:2007.11150), r²SCAN put the d states of Zn and Cd 1.6 to 3.2 eV too high.", "The shares of the highest filled and the lowest empty state are means over any states that are degenerate with them. Those within 0.3 eV can differ, since a flatter band nearby can outweigh that state.", "The rest of the states lies in shells that aren't named, such as most elements' outer s, or in no orbital, as between the atoms. Most metals' empty p shells aren't projected on, so their neighbours' counts and shares take in part of that weight.", "The d shell of La is wide enough to take in part of the neighbours' states, so its weight in the filled states can be too high.", "The f shell of La is empty in the free atom, so its count is mixed in from other states, and its weight in the filled states depends much on the projection.", "r²SCAN puts the empty f levels of La too low, so their share of the lowest empty states can be too high.", "The remaining notes are on the crystal's structure and ground state.", "r²SCAN+rVV10 can choose the wrong magnetic order, or give one to a crystal that really has none."], "caution": "The crystal's structure or ground state is in some doubt; see the notes after the results.", "structure": {"cell": {"a": 15.592, "c": 8.576}, "sites": [["La", "3a", 0, 0, 0], ["La", "18f", 0.0409, 0.1725, 0.2979], ["Zn", "3b", 0, 0, 0.5], ["Cl", "18f", 0.0416, 0.5895, 0.1584], ["Cl", "18f", 0.0457, 0.1914, 0.8594]], "relaxed_in": "r²SCAN+rVV10", "starting_structure": "a calculated one from the Alexandria database"}, "values": {"filled_shells": {"La 5d": {"electrons_per_atom": 1.9, "centre_eV": -2.91, "lower_mark_eV": -7.1, "upper_mark_eV": -0.2}, "La 4f": {"electrons_per_atom": 0.2, "centre_eV": -2.84, "lower_mark_eV": -5.8, "upper_mark_eV": -0.2}, "Zn 3d": {"electrons_per_atom": 9.9, "centre_eV": -6.73, "lower_mark_eV": -6.8, "upper_mark_eV": -6.7}, "Cl 3p": {"electrons_per_atom": 5.4, "centre_eV": -5.38, "lower_mark_eV": -6.2, "upper_mark_eV": -4.6}}, "shares_within_0.3_eV_of_the_valence_band_top_percent": {"La 5d": 69, "La 4f": 9, "Cl 3p": 5, "the rest": 17}, "shares_within_0.3_eV_of_the_conduction_band_bottom_percent": {"La 5d": 74, "La 4f": 15, "Cl 3p": 3, "Zn 3d": 1, "the rest": 7}, "shares_of_the_highest_filled_state_percent": {"La 5d": 69, "La 4f": 14, "Cl 3p": 5, "Zn 3d": 1, "the rest": 12}, "shares_of_the_lowest_empty_state_percent": {"La 5d": 76, "La 4f": 13, "Cl 3p": 3, "Zn 3d": 1, "the rest": 8}}, "ground_state": {"method": "r²SCAN+rVV10", "program": "our DFT code", "energy_above_hull_meV_per_atom": 76, "magnetic_order": "antiferromagnetic"}, "notes_on_the_results": {"notes": ["Energies are from the valence-band top, and states are counted down to −12 eV, or −17 for La 5d, Zn 3d and Cl 3p. A shell may have gaps between its marks, so its centre is a mean and needn't be a level. Weight in a distant band can pull a mark far out, and the centre too.", "The remaining notes are on the crystal's structure and ground state.", "In r²SCAN+rVV10, a gap as narrow as this crystal's is often half the real one, or less."]}, "run_times": {"this_property": ["Our DFT code, r²SCAN+rVV10 single point with density of states (40 atoms, 48 k-points, 196-point k-mesh for the density of states, spin-polarised): 13 min on 16 vCPUs (Intel Xeon)."]}}